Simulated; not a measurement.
{"series": "A molecule breaks one of a surface atom's bonds (the etchant: HBr; the proton's relay: none; the atom's end groups: (OH); the atom's bonds to the solid: 3; the kind of bond: one to the solid)", "what_changes": "the surface and its site, and where an atom has unlike bonds the one that breaks", "about": "These values are gathered from the members' own records, and the series may have further members that aren't given here. A pair of members is compared in the methods that have both. The methods disagree on it if two put it in opposite orders, each by more than any stated margin, and it's otherwise too close to tell if one is within that margin. Signs are counted likewise. A percentage is null where the mean size is within the margin. Agreement between methods doesn't show that they're right.", "quantities": [{"quantity": "the barrier from the lowest earlier minimum on the surface to the saddle, in eV", "methods_and_checks": [{"for": ["4H-SiC(0001), with one OH on each top Si atom; site 1; (*C)₃Si(OH); bond to *C (a back bond)", "Ge(100)-(2×1), with one OH and one H on each dimer, and every OH on the same side of the row; site 2; (*Ge)₂(*GeH)Ge(OH); bond to *Ge (a back bond)", "Si(111), with one OH on each top Si atom; site 1; (*Si)₃Si(OH); bond to *Si (a back bond)", "Si₀.₅Ge₀.₅(100), with OH on each dimer's Si and H on its Ge, on alternate sides of the row; site 2; (*Ge)(*GeH)(*Si)Si(OH); bond to *GeH (a dimer bond)", "Si₀.₅Ge₀.₅(100), with OH on each dimer's Si and H on its Ge, on alternate sides of the row; site 4; (*Ge)₂(*GeH)Si(OH); bond to *GeH (a dimer bond)"], "about": "Plane-wave PAW DFT on slabs in VASP 6.6.1, with no zero-point terms. A learned potential proposed the structures, r²SCAN+rVV10 converged them, and any other method is a single point on those. Where 17 saddles from the same search were set against experiments, mostly for small molecules on silicon and metals, r²SCAN+rVV10's energy from the gas was off by 0.38 eV on average (70% of their mean size), and too low in 16. Against seven measured activation energies of eliminations from silanes, halodisilanes and germanes in the gas, r²SCAN+rVV10 with zero-point terms was off by 0.18 eV on average (8%), and missed our mark on the changes between like reactions (0.28 eV off, or about 100% of their mean size). On those molecules ωB97M-V (7%) and CCSD(T) (5%) met our marks. The highest step of one atom's removal didn't predict the measured activation energies of eight whole etches of Si and SiO₂, and missed our mark. Three of those, all by halogens or their atoms, had a stage for which no path to a stable product was found, and the other five were off by 0.8 eV on average (about 80%). These checks, and any counts of repeated searches, are from calculations in our DFT code, another code. The quickest 26 of 28 steps that were searched afresh in both codes had the same sort of outcome, though in one a search found only a part of the path. Their r²SCAN+rVV10 barriers and other energies differed by a mean 0.018 eV (under 2%), and by at most 0.05 eV but for two reaction energies (0.13 and 0.28 eV), whose searches probably found different products. The other 2 weren't compared. RPBE has no dispersion term, so can put a state that dispersion binds, as it does a large adsorbed molecule, far too high. The methods' agreement is therefore also counted without it."}, {"for": ["Ge(100)-(2×1), with one OH and one H on each dimer, and every OH on the same side of the row; site 2; (*Ge)₂(*GeH)Ge(OH); bond to *GeH (a dimer bond)", "Si₀.₅Ge₀.₅(100), with OH on each dimer's Si and H on its Ge, on alternate sides of the row; site 2; (*Ge)(*GeH)(*Si)Si(OH); bond to *Ge (a back bond)", "Si₀.₅Ge₀.₅(100), with OH on each dimer's Si and H on its Ge, on alternate sides of the row; site 2; (*Ge)(*GeH)(*Si)Si(OH); bond to *Si (a back bond)", "Si₀.₅Ge₀.₅(100), with OH on each dimer's Si and H on its Ge, on alternate sides of the row; site 4; (*Ge)₂(*GeH)Si(OH); bond to *Ge (a back bond)"], "about": "Plane-wave PAW DFT on slabs in VASP 6.6.1, with no zero-point terms. A learned potential proposed the structures, r²SCAN+rVV10 converged them, and any other method is a single point on those. Where 17 saddles from the same search were set against experiments, mostly for small molecules on silicon and metals, r²SCAN+rVV10's energy from the gas was off by 0.38 eV on average (70% of their mean size), and too low in 16. Against seven measured activation energies of eliminations from silanes, halodisilanes and germanes in the gas, r²SCAN+rVV10 with zero-point terms was off by 0.18 eV on average (8%), and missed our mark on the changes between like reactions (0.28 eV off, or about 100% of their mean size). On those molecules ωB97M-V (7%) and CCSD(T) (5%) met our marks. The highest step of one atom's removal didn't predict the measured activation energies of eight whole etches of Si and SiO₂, and missed our mark. Three of those, all by halogens or their atoms, had a stage for which no path to a stable product was found, and the other five were off by 0.8 eV on average (about 80%). These checks, and any counts of repeated searches, are from calculations in our DFT code, another code. The quickest 26 of 28 steps that were searched afresh in both codes had the same sort of outcome, though in one a search found only a part of the path. Their r²SCAN+rVV10 barriers and other energies differed by a mean 0.018 eV (under 2%), and by at most 0.05 eV but for two reaction energies (0.13 and 0.28 eV), whose searches probably found different products. The other 2 weren't compared. RPBE has no dispersion term, so can put a state that dispersion binds, as it does a large adsorbed molecule, far too high. The methods' agreement is therefore also counted without it. A value “on a cluster” is a hybrid's on the slab, corrected to the named method on a cluster that is cut from it, and so isn't independent of that hybrid's."}], "members": [{"member": "4H-SiC(0001), with one OH on each top Si atom; site 1; (*C)₃Si(OH); bond to *C (a back bond)", "note": "Its own record lists a doubt.", "r²SCAN+rVV10": 3.71, "HSE06-D3(BJ)": 3.8, "rev-vdW-DF2": 3.63, "RPBE": 4.23}, {"member": "Ge(100)-(2×1), with one OH and one H on each dimer, and every OH on the same side of the row; site 2; (*Ge)₂(*GeH)Ge(OH); bond to *Ge (a back bond)", "note": "No path was found."}, {"member": "Ge(100)-(2×1), with one OH and one H on each dimer, and every OH on the same side of the row; site 2; (*Ge)₂(*GeH)Ge(OH); bond to *GeH (a dimer bond)", "note": "Its own record lists a doubt. In its adsorbed complex a proton is shared or has passed to a base.", "r²SCAN+rVV10": 1.61, "HSE06-D3(BJ)": 1.74, "rev-vdW-DF2": 1.53, "RPBE": 1.42, "ωB97M-V on a cluster": 1.87}, {"member": "Si(111), with one OH on each top Si atom; site 1; (*Si)₃Si(OH); bond to *Si (a back bond)", "note": "No path was found."}, {"member": "Si₀.₅Ge₀.₅(100), with OH on each dimer's Si and H on its Ge, on alternate sides of the row; site 2; (*Ge)(*GeH)(*Si)Si(OH); bond to *Ge (a back bond)", "note": "Its path reached no stable product."}, {"member": "Si₀.₅Ge₀.₅(100), with OH on each dimer's Si and H on its Ge, on alternate sides of the row; site 2; (*Ge)(*GeH)(*Si)Si(OH); bond to *GeH (a dimer bond)", "note": "No path was found."}, {"member": "Si₀.₅Ge₀.₅(100), with OH on each dimer's Si and H on its Ge, on alternate sides of the row; site 2; (*Ge)(*GeH)(*Si)Si(OH); bond to *Si (a back bond)", "note": "Its own record lists a doubt. ", "r²SCAN+rVV10": 0.99, "HSE06-D3(BJ)": 1.08, "rev-vdW-DF2": 0.94, "RPBE": 1.33, "ωB97M-V on a cluster": 1.19}, {"member": "Si₀.₅Ge₀.₅(100), with OH on each dimer's Si and H on its Ge, on alternate sides of the row; site 4; (*Ge)₂(*GeH)Si(OH); bond to *Ge (a back bond)", "note": "Its own record lists a doubt.", "r²SCAN+rVV10": 0.75, "HSE06-D3(BJ)": 0.85, "rev-vdW-DF2": 0.71, "RPBE": 1.05, "ωB97M-V on a cluster": 1.04}, {"member": "Si₀.₅Ge₀.₅(100), with OH on each dimer's Si and H on its Ge, on alternate sides of the row; site 4; (*Ge)₂(*GeH)Si(OH); bond to *GeH (a dimer bond)", "note": "No path was found."}], "agreement": {"margin": 0.03, "all methods but RPBE and ωB97M-V on a cluster": {"on_each_member's_sign": {"agree": 4, "disagree": 0}, "on_each_pair's_order": {"agree": 6, "disagree": 0}}, "all methods": {"on_each_member's_sign": {"agree": 4, "disagree": 0}, "on_each_pair's_order": {"agree": 6, "disagree": 0}}, "HSE06-D3(BJ) against r²SCAN+rVV10": {"on_each_member's_sign": {"agree": 4, "disagree": 0}, "on_each_pair's_order": {"agree": 6, "disagree": 0}, "mean_difference": 0.102, "mean_absolute_difference_as_percent_of_the_mean_size": 5.8, "mean_absolute_difference_in_changes_between_members_as_percent_of_their_mean_size": 1.4}, "rev-vdW-DF2 against r²SCAN+rVV10": {"on_each_member's_sign": {"agree": 4, "disagree": 0}, "on_each_pair's_order": {"agree": 6, "disagree": 0}, "mean_difference": -0.0625, "mean_absolute_difference_as_percent_of_the_mean_size": 3.5, "mean_absolute_difference_in_changes_between_members_as_percent_of_their_mean_size": 1.6}, "RPBE against r²SCAN+rVV10": {"on_each_member's_sign": {"agree": 4, "disagree": 0}, "on_each_pair's_order": {"agree": 6, "disagree": 0}, "mean_difference": 0.243, "mean_absolute_difference_as_percent_of_the_mean_size": 19.1, "mean_absolute_difference_in_changes_between_members_as_percent_of_their_mean_size": 22.8}, "ωB97M-V on a cluster against r²SCAN+rVV10": {"on_each_member's_sign": {"agree": 3, "disagree": 0}, "on_each_pair's_order": {"agree": 3, "disagree": 0}, "mean_difference": 0.25, "mean_absolute_difference_as_percent_of_the_mean_size": 22.4, "mean_absolute_difference_in_changes_between_members_as_percent_of_their_mean_size": 10.5}}}, {"quantity": "the largest rise on the whole way from the reactants to the products, any desorption included, in eV", "methods_and_checks": [{"for": ["4H-SiC(0001), with one OH on each top Si atom; site 1; (*C)₃Si(OH); bond to *C (a back bond)", "Ge(100)-(2×1), with one OH and one H on each dimer, and every OH on the same side of the row; site 2; (*Ge)₂(*GeH)Ge(OH); bond to *Ge (a back bond)", "Si(111), with one OH on each top Si atom; site 1; (*Si)₃Si(OH); bond to *Si (a back bond)", "Si₀.₅Ge₀.₅(100), with OH on each dimer's Si and H on its Ge, on alternate sides of the row; site 2; (*Ge)(*GeH)(*Si)Si(OH); bond to *GeH (a dimer bond)", "Si₀.₅Ge₀.₅(100), with OH on each dimer's Si and H on its Ge, on alternate sides of the row; site 4; (*Ge)₂(*GeH)Si(OH); bond to *GeH (a dimer bond)"], "about": "Plane-wave PAW DFT on slabs in VASP 6.6.1, with no zero-point terms. A learned potential proposed the structures, r²SCAN+rVV10 converged them, and any other method is a single point on those. Where 17 saddles from the same search were set against experiments, mostly for small molecules on silicon and metals, r²SCAN+rVV10's energy from the gas was off by 0.38 eV on average (70% of their mean size), and too low in 16. Against seven measured activation energies of eliminations from silanes, halodisilanes and germanes in the gas, r²SCAN+rVV10 with zero-point terms was off by 0.18 eV on average (8%), and missed our mark on the changes between like reactions (0.28 eV off, or about 100% of their mean size). On those molecules ωB97M-V (7%) and CCSD(T) (5%) met our marks. The highest step of one atom's removal didn't predict the measured activation energies of eight whole etches of Si and SiO₂, and missed our mark. Three of those, all by halogens or their atoms, had a stage for which no path to a stable product was found, and the other five were off by 0.8 eV on average (about 80%). These checks, and any counts of repeated searches, are from calculations in our DFT code, another code. The quickest 26 of 28 steps that were searched afresh in both codes had the same sort of outcome, though in one a search found only a part of the path. Their r²SCAN+rVV10 barriers and other energies differed by a mean 0.018 eV (under 2%), and by at most 0.05 eV but for two reaction energies (0.13 and 0.28 eV), whose searches probably found different products. The other 2 weren't compared. RPBE has no dispersion term, so can put a state that dispersion binds, as it does a large adsorbed molecule, far too high. The methods' agreement is therefore also counted without it."}, {"for": ["Ge(100)-(2×1), with one OH and one H on each dimer, and every OH on the same side of the row; site 2; (*Ge)₂(*GeH)Ge(OH); bond to *GeH (a dimer bond)", "Si₀.₅Ge₀.₅(100), with OH on each dimer's Si and H on its Ge, on alternate sides of the row; site 2; (*Ge)(*GeH)(*Si)Si(OH); bond to *Ge (a back bond)", "Si₀.₅Ge₀.₅(100), with OH on each dimer's Si and H on its Ge, on alternate sides of the row; site 2; (*Ge)(*GeH)(*Si)Si(OH); bond to *Si (a back bond)", "Si₀.₅Ge₀.₅(100), with OH on each dimer's Si and H on its Ge, on alternate sides of the row; site 4; (*Ge)₂(*GeH)Si(OH); bond to *Ge (a back bond)"], "about": "Plane-wave PAW DFT on slabs in VASP 6.6.1, with no zero-point terms. A learned potential proposed the structures, r²SCAN+rVV10 converged them, and any other method is a single point on those. Where 17 saddles from the same search were set against experiments, mostly for small molecules on silicon and metals, r²SCAN+rVV10's energy from the gas was off by 0.38 eV on average (70% of their mean size), and too low in 16. Against seven measured activation energies of eliminations from silanes, halodisilanes and germanes in the gas, r²SCAN+rVV10 with zero-point terms was off by 0.18 eV on average (8%), and missed our mark on the changes between like reactions (0.28 eV off, or about 100% of their mean size). On those molecules ωB97M-V (7%) and CCSD(T) (5%) met our marks. The highest step of one atom's removal didn't predict the measured activation energies of eight whole etches of Si and SiO₂, and missed our mark. Three of those, all by halogens or their atoms, had a stage for which no path to a stable product was found, and the other five were off by 0.8 eV on average (about 80%). These checks, and any counts of repeated searches, are from calculations in our DFT code, another code. The quickest 26 of 28 steps that were searched afresh in both codes had the same sort of outcome, though in one a search found only a part of the path. Their r²SCAN+rVV10 barriers and other energies differed by a mean 0.018 eV (under 2%), and by at most 0.05 eV but for two reaction energies (0.13 and 0.28 eV), whose searches probably found different products. The other 2 weren't compared. RPBE has no dispersion term, so can put a state that dispersion binds, as it does a large adsorbed molecule, far too high. The methods' agreement is therefore also counted without it. A value “on a cluster” is a hybrid's on the slab, corrected to the named method on a cluster that is cut from it, and so isn't independent of that hybrid's."}], "members": [{"member": "4H-SiC(0001), with one OH on each top Si atom; site 1; (*C)₃Si(OH); bond to *C (a back bond)", "note": "Its own record lists a doubt.", "r²SCAN+rVV10": 3.71, "HSE06-D3(BJ)": 3.8, "rev-vdW-DF2": 3.63, "RPBE": 4.27}, {"member": "Ge(100)-(2×1), with one OH and one H on each dimer, and every OH on the same side of the row; site 2; (*Ge)₂(*GeH)Ge(OH); bond to *Ge (a back bond)", "note": "No path was found."}, {"member": "Ge(100)-(2×1), with one OH and one H on each dimer, and every OH on the same side of the row; site 2; (*Ge)₂(*GeH)Ge(OH); bond to *GeH (a dimer bond)", "note": "Its own record lists a doubt. In its adsorbed complex a proton is shared or has passed to a base.", "r²SCAN+rVV10": 1.61, "HSE06-D3(BJ)": 1.74, "rev-vdW-DF2": 1.53, "RPBE": 1.42, "ωB97M-V on a cluster": 1.87}, {"member": "Si(111), with one OH on each top Si atom; site 1; (*Si)₃Si(OH); bond to *Si (a back bond)", "note": "No path was found."}, {"member": "Si₀.₅Ge₀.₅(100), with OH on each dimer's Si and H on its Ge, on alternate sides of the row; site 2; (*Ge)(*GeH)(*Si)Si(OH); bond to *Ge (a back bond)", "note": "Its path reached no stable product."}, {"member": "Si₀.₅Ge₀.₅(100), with OH on each dimer's Si and H on its Ge, on alternate sides of the row; site 2; (*Ge)(*GeH)(*Si)Si(OH); bond to *GeH (a dimer bond)", "note": "No path was found."}, {"member": "Si₀.₅Ge₀.₅(100), with OH on each dimer's Si and H on its Ge, on alternate sides of the row; site 2; (*Ge)(*GeH)(*Si)Si(OH); bond to *Si (a back bond)", "note": "Its own record lists a doubt. ", "r²SCAN+rVV10": 0.99, "HSE06-D3(BJ)": 1.08, "rev-vdW-DF2": 0.94, "RPBE": 1.33, "ωB97M-V on a cluster": 1.19}, {"member": "Si₀.₅Ge₀.₅(100), with OH on each dimer's Si and H on its Ge, on alternate sides of the row; site 4; (*Ge)₂(*GeH)Si(OH); bond to *Ge (a back bond)", "note": "Its own record lists a doubt.", "r²SCAN+rVV10": 0.75, "HSE06-D3(BJ)": 0.85, "rev-vdW-DF2": 0.71, "RPBE": 1.05, "ωB97M-V on a cluster": 1.04}, {"member": "Si₀.₅Ge₀.₅(100), with OH on each dimer's Si and H on its Ge, on alternate sides of the row; site 4; (*Ge)₂(*GeH)Si(OH); bond to *GeH (a dimer bond)", "note": "No path was found."}], "agreement": {"margin": 0.03, "all methods but RPBE and ωB97M-V on a cluster": {"on_each_member's_sign": {"agree": 4, "disagree": 0}, "on_each_pair's_order": {"agree": 6, "disagree": 0}}, "all methods": {"on_each_member's_sign": {"agree": 4, "disagree": 0}, "on_each_pair's_order": {"agree": 6, "disagree": 0}}, "HSE06-D3(BJ) against r²SCAN+rVV10": {"on_each_member's_sign": {"agree": 4, "disagree": 0}, "on_each_pair's_order": {"agree": 6, "disagree": 0}, "mean_difference": 0.102, "mean_absolute_difference_as_percent_of_the_mean_size": 5.8, "mean_absolute_difference_in_changes_between_members_as_percent_of_their_mean_size": 1.4}, "rev-vdW-DF2 against r²SCAN+rVV10": {"on_each_member's_sign": {"agree": 4, "disagree": 0}, "on_each_pair's_order": {"agree": 6, "disagree": 0}, "mean_difference": -0.0625, "mean_absolute_difference_as_percent_of_the_mean_size": 3.5, "mean_absolute_difference_in_changes_between_members_as_percent_of_their_mean_size": 1.6}, "RPBE against r²SCAN+rVV10": {"on_each_member's_sign": {"agree": 4, "disagree": 0}, "on_each_pair's_order": {"agree": 6, "disagree": 0}, "mean_difference": 0.252, "mean_absolute_difference_as_percent_of_the_mean_size": 19.7, "mean_absolute_difference_in_changes_between_members_as_percent_of_their_mean_size": 24.1}, "ωB97M-V on a cluster against r²SCAN+rVV10": {"on_each_member's_sign": {"agree": 3, "disagree": 0}, "on_each_pair's_order": {"agree": 3, "disagree": 0}, "mean_difference": 0.25, "mean_absolute_difference_as_percent_of_the_mean_size": 22.4, "mean_absolute_difference_in_changes_between_members_as_percent_of_their_mean_size": 10.5}}}, {"quantity": "the saddle's energy from the gas, in eV", "methods_and_checks": [{"for": ["4H-SiC(0001), with one OH on each top Si atom; site 1; (*C)₃Si(OH); bond to *C (a back bond)", "Ge(100)-(2×1), with one OH and one H on each dimer, and every OH on the same side of the row; site 2; (*Ge)₂(*GeH)Ge(OH); bond to *Ge (a back bond)", "Si(111), with one OH on each top Si atom; site 1; (*Si)₃Si(OH); bond to *Si (a back bond)", "Si₀.₅Ge₀.₅(100), with OH on each dimer's Si and H on its Ge, on alternate sides of the row; site 2; (*Ge)(*GeH)(*Si)Si(OH); bond to *GeH (a dimer bond)", "Si₀.₅Ge₀.₅(100), with OH on each dimer's Si and H on its Ge, on alternate sides of the row; site 4; (*Ge)₂(*GeH)Si(OH); bond to *GeH (a dimer bond)"], "about": "Plane-wave PAW DFT on slabs in VASP 6.6.1, with no zero-point terms. A learned potential proposed the structures, r²SCAN+rVV10 converged them, and any other method is a single point on those. Where 17 saddles from the same search were set against experiments, mostly for small molecules on silicon and metals, r²SCAN+rVV10's energy from the gas was off by 0.38 eV on average (70% of their mean size), and too low in 16. Against seven measured activation energies of eliminations from silanes, halodisilanes and germanes in the gas, r²SCAN+rVV10 with zero-point terms was off by 0.18 eV on average (8%), and missed our mark on the changes between like reactions (0.28 eV off, or about 100% of their mean size). On those molecules ωB97M-V (7%) and CCSD(T) (5%) met our marks. The highest step of one atom's removal didn't predict the measured activation energies of eight whole etches of Si and SiO₂, and missed our mark. Three of those, all by halogens or their atoms, had a stage for which no path to a stable product was found, and the other five were off by 0.8 eV on average (about 80%). These checks, and any counts of repeated searches, are from calculations in our DFT code, another code. The quickest 26 of 28 steps that were searched afresh in both codes had the same sort of outcome, though in one a search found only a part of the path. Their r²SCAN+rVV10 barriers and other energies differed by a mean 0.018 eV (under 2%), and by at most 0.05 eV but for two reaction energies (0.13 and 0.28 eV), whose searches probably found different products. The other 2 weren't compared. RPBE has no dispersion term, so can put a state that dispersion binds, as it does a large adsorbed molecule, far too high. The methods' agreement is therefore also counted without it."}, {"for": ["Ge(100)-(2×1), with one OH and one H on each dimer, and every OH on the same side of the row; site 2; (*Ge)₂(*GeH)Ge(OH); bond to *GeH (a dimer bond)", "Si₀.₅Ge₀.₅(100), with OH on each dimer's Si and H on its Ge, on alternate sides of the row; site 2; (*Ge)(*GeH)(*Si)Si(OH); bond to *Ge (a back bond)", "Si₀.₅Ge₀.₅(100), with OH on each dimer's Si and H on its Ge, on alternate sides of the row; site 2; (*Ge)(*GeH)(*Si)Si(OH); bond to *Si (a back bond)", "Si₀.₅Ge₀.₅(100), with OH on each dimer's Si and H on its Ge, on alternate sides of the row; site 4; (*Ge)₂(*GeH)Si(OH); bond to *Ge (a back bond)"], "about": "Plane-wave PAW DFT on slabs in VASP 6.6.1, with no zero-point terms. A learned potential proposed the structures, r²SCAN+rVV10 converged them, and any other method is a single point on those. Where 17 saddles from the same search were set against experiments, mostly for small molecules on silicon and metals, r²SCAN+rVV10's energy from the gas was off by 0.38 eV on average (70% of their mean size), and too low in 16. Against seven measured activation energies of eliminations from silanes, halodisilanes and germanes in the gas, r²SCAN+rVV10 with zero-point terms was off by 0.18 eV on average (8%), and missed our mark on the changes between like reactions (0.28 eV off, or about 100% of their mean size). On those molecules ωB97M-V (7%) and CCSD(T) (5%) met our marks. The highest step of one atom's removal didn't predict the measured activation energies of eight whole etches of Si and SiO₂, and missed our mark. Three of those, all by halogens or their atoms, had a stage for which no path to a stable product was found, and the other five were off by 0.8 eV on average (about 80%). These checks, and any counts of repeated searches, are from calculations in our DFT code, another code. The quickest 26 of 28 steps that were searched afresh in both codes had the same sort of outcome, though in one a search found only a part of the path. Their r²SCAN+rVV10 barriers and other energies differed by a mean 0.018 eV (under 2%), and by at most 0.05 eV but for two reaction energies (0.13 and 0.28 eV), whose searches probably found different products. The other 2 weren't compared. RPBE has no dispersion term, so can put a state that dispersion binds, as it does a large adsorbed molecule, far too high. The methods' agreement is therefore also counted without it. A value “on a cluster” is a hybrid's on the slab, corrected to the named method on a cluster that is cut from it, and so isn't independent of that hybrid's."}], "members": [{"member": "4H-SiC(0001), with one OH on each top Si atom; site 1; (*C)₃Si(OH); bond to *C (a back bond)", "note": "Its own record lists a doubt.", "r²SCAN+rVV10": 3.39, "HSE06-D3(BJ)": 3.47, "rev-vdW-DF2": 3.35, "RPBE": 4.27}, {"member": "Ge(100)-(2×1), with one OH and one H on each dimer, and every OH on the same side of the row; site 2; (*Ge)₂(*GeH)Ge(OH); bond to *Ge (a back bond)", "note": "No path was found."}, {"member": "Ge(100)-(2×1), with one OH and one H on each dimer, and every OH on the same side of the row; site 2; (*Ge)₂(*GeH)Ge(OH); bond to *GeH (a dimer bond)", "note": "Its own record lists a doubt. In its adsorbed complex a proton is shared or has passed to a base.", "r²SCAN+rVV10": 0.63, "HSE06-D3(BJ)": 0.75, "rev-vdW-DF2": 0.52, "RPBE": 1.17, "ωB97M-V on a cluster": 0.97}, {"member": "Si(111), with one OH on each top Si atom; site 1; (*Si)₃Si(OH); bond to *Si (a back bond)", "note": "No path was found."}, {"member": "Si₀.₅Ge₀.₅(100), with OH on each dimer's Si and H on its Ge, on alternate sides of the row; site 2; (*Ge)(*GeH)(*Si)Si(OH); bond to *Ge (a back bond)", "note": "Its path reached no stable product."}, {"member": "Si₀.₅Ge₀.₅(100), with OH on each dimer's Si and H on its Ge, on alternate sides of the row; site 2; (*Ge)(*GeH)(*Si)Si(OH); bond to *GeH (a dimer bond)", "note": "No path was found."}, {"member": "Si₀.₅Ge₀.₅(100), with OH on each dimer's Si and H on its Ge, on alternate sides of the row; site 2; (*Ge)(*GeH)(*Si)Si(OH); bond to *Si (a back bond)", "note": "Its own record lists a doubt. ", "r²SCAN+rVV10": 0.53, "HSE06-D3(BJ)": 0.58, "rev-vdW-DF2": 0.48, "RPBE": 1.23, "ωB97M-V on a cluster": 0.74}, {"member": "Si₀.₅Ge₀.₅(100), with OH on each dimer's Si and H on its Ge, on alternate sides of the row; site 4; (*Ge)₂(*GeH)Si(OH); bond to *Ge (a back bond)", "note": "Its own record lists a doubt.", "r²SCAN+rVV10": 0.27, "HSE06-D3(BJ)": 0.33, "rev-vdW-DF2": 0.23, "RPBE": 0.95, "ωB97M-V on a cluster": 0.56}, {"member": "Si₀.₅Ge₀.₅(100), with OH on each dimer's Si and H on its Ge, on alternate sides of the row; site 4; (*Ge)₂(*GeH)Si(OH); bond to *GeH (a dimer bond)", "note": "No path was found."}], "agreement": {"margin": 0.03, "all methods but RPBE and ωB97M-V on a cluster": {"on_each_member's_sign": {"agree": 4, "disagree": 0}, "on_each_pair's_order": {"agree": 6, "disagree": 0}}, "all methods": {"on_each_member's_sign": {"agree": 4, "disagree": 0}, "on_each_pair's_order": {"agree": 5, "disagree": 1}}, "HSE06-D3(BJ) against r²SCAN+rVV10": {"on_each_member's_sign": {"agree": 4, "disagree": 0}, "on_each_pair's_order": {"agree": 6, "disagree": 0}, "mean_difference": 0.0775, "mean_absolute_difference_as_percent_of_the_mean_size": 6.4, "mean_absolute_difference_in_changes_between_members_as_percent_of_their_mean_size": 2.4}, "rev-vdW-DF2 against r²SCAN+rVV10": {"on_each_member's_sign": {"agree": 4, "disagree": 0}, "on_each_pair's_order": {"agree": 6, "disagree": 0}, "mean_difference": -0.06, "mean_absolute_difference_as_percent_of_the_mean_size": 5.0, "mean_absolute_difference_in_changes_between_members_as_percent_of_their_mean_size": 2.3}, "RPBE against r²SCAN+rVV10": {"on_each_member's_sign": {"agree": 4, "disagree": 0}, "on_each_pair's_order": {"agree": 5, "disagree": 1}, "mean_difference": 0.7, "mean_absolute_difference_as_percent_of_the_mean_size": 58.1, "mean_absolute_difference_in_changes_between_members_as_percent_of_their_mean_size": 11.0}, "ωB97M-V on a cluster against r²SCAN+rVV10": {"on_each_member's_sign": {"agree": 3, "disagree": 0}, "on_each_pair's_order": {"agree": 3, "disagree": 0}, "mean_difference": 0.28, "mean_absolute_difference_as_percent_of_the_mean_size": 58.7, "mean_absolute_difference_in_changes_between_members_as_percent_of_their_mean_size": 36.1}}}, {"quantity": "the adsorption energy, in eV", "methods_and_checks": [{"for": ["4H-SiC(0001), with one OH on each top Si atom; site 1; (*C)₃Si(OH); bond to *C (a back bond)", "Si₀.₅Ge₀.₅(100), with OH on each dimer's Si and H on its Ge, on alternate sides of the row; site 2; (*Ge)(*GeH)(*Si)Si(OH); bond to *GeH (a dimer bond)", "Si₀.₅Ge₀.₅(100), with OH on each dimer's Si and H on its Ge, on alternate sides of the row; site 4; (*Ge)₂(*GeH)Si(OH); bond to *GeH (a dimer bond)"], "about": "Plane-wave PAW DFT on slabs in VASP 6.6.1, with no zero-point terms. A learned potential proposed the structures, r²SCAN+rVV10 converged them, and any other method is a single point on those. Where 17 saddles from the same search were set against experiments, mostly for small molecules on silicon and metals, r²SCAN+rVV10's energy from the gas was off by 0.38 eV on average (70% of their mean size), and too low in 16. Against seven measured activation energies of eliminations from silanes, halodisilanes and germanes in the gas, r²SCAN+rVV10 with zero-point terms was off by 0.18 eV on average (8%), and missed our mark on the changes between like reactions (0.28 eV off, or about 100% of their mean size). On those molecules ωB97M-V (7%) and CCSD(T) (5%) met our marks. The highest step of one atom's removal didn't predict the measured activation energies of eight whole etches of Si and SiO₂, and missed our mark. Three of those, all by halogens or their atoms, had a stage for which no path to a stable product was found, and the other five were off by 0.8 eV on average (about 80%). These checks, and any counts of repeated searches, are from calculations in our DFT code, another code. The quickest 26 of 28 steps that were searched afresh in both codes had the same sort of outcome, though in one a search found only a part of the path. Their r²SCAN+rVV10 barriers and other energies differed by a mean 0.018 eV (under 2%), and by at most 0.05 eV but for two reaction energies (0.13 and 0.28 eV), whose searches probably found different products. The other 2 weren't compared. RPBE has no dispersion term, so can put a state that dispersion binds, as it does a large adsorbed molecule, far too high. The methods' agreement is therefore also counted without it."}, {"for": ["Ge(100)-(2×1), with one OH and one H on each dimer, and every OH on the same side of the row; site 2; (*Ge)₂(*GeH)Ge(OH); bond to *GeH (a dimer bond)", "Si₀.₅Ge₀.₅(100), with OH on each dimer's Si and H on its Ge, on alternate sides of the row; site 2; (*Ge)(*GeH)(*Si)Si(OH); bond to *Ge (a back bond)", "Si₀.₅Ge₀.₅(100), with OH on each dimer's Si and H on its Ge, on alternate sides of the row; site 2; (*Ge)(*GeH)(*Si)Si(OH); bond to *Si (a back bond)", "Si₀.₅Ge₀.₅(100), with OH on each dimer's Si and H on its Ge, on alternate sides of the row; site 4; (*Ge)₂(*GeH)Si(OH); bond to *Ge (a back bond)"], "about": "Plane-wave PAW DFT on slabs in VASP 6.6.1, with no zero-point terms. A learned potential proposed the structures, r²SCAN+rVV10 converged them, and any other method is a single point on those. Where 17 saddles from the same search were set against experiments, mostly for small molecules on silicon and metals, r²SCAN+rVV10's energy from the gas was off by 0.38 eV on average (70% of their mean size), and too low in 16. Against seven measured activation energies of eliminations from silanes, halodisilanes and germanes in the gas, r²SCAN+rVV10 with zero-point terms was off by 0.18 eV on average (8%), and missed our mark on the changes between like reactions (0.28 eV off, or about 100% of their mean size). On those molecules ωB97M-V (7%) and CCSD(T) (5%) met our marks. The highest step of one atom's removal didn't predict the measured activation energies of eight whole etches of Si and SiO₂, and missed our mark. Three of those, all by halogens or their atoms, had a stage for which no path to a stable product was found, and the other five were off by 0.8 eV on average (about 80%). These checks, and any counts of repeated searches, are from calculations in our DFT code, another code. The quickest 26 of 28 steps that were searched afresh in both codes had the same sort of outcome, though in one a search found only a part of the path. Their r²SCAN+rVV10 barriers and other energies differed by a mean 0.018 eV (under 2%), and by at most 0.05 eV but for two reaction energies (0.13 and 0.28 eV), whose searches probably found different products. The other 2 weren't compared. RPBE has no dispersion term, so can put a state that dispersion binds, as it does a large adsorbed molecule, far too high. The methods' agreement is therefore also counted without it. A value “on a cluster” is a hybrid's on the slab, corrected to the named method on a cluster that is cut from it, and so isn't independent of that hybrid's."}], "members": [{"member": "4H-SiC(0001), with one OH on each top Si atom; site 1; (*C)₃Si(OH); bond to *C (a back bond)", "note": "Its own record lists a doubt.", "r²SCAN+rVV10": -0.32, "HSE06-D3(BJ)": -0.33, "rev-vdW-DF2": -0.28, "RPBE": 0.05}, {"member": "Ge(100)-(2×1), with one OH and one H on each dimer, and every OH on the same side of the row; site 2; (*Ge)₂(*GeH)Ge(OH); bond to *GeH (a dimer bond)", "note": "Its own record lists a doubt. In its adsorbed complex a proton is shared or has passed to a base.", "r²SCAN+rVV10": -0.97, "HSE06-D3(BJ)": -0.99, "rev-vdW-DF2": -1.01, "RPBE": -0.25, "ωB97M-V on a cluster": -0.9}, {"member": "Si₀.₅Ge₀.₅(100), with OH on each dimer's Si and H on its Ge, on alternate sides of the row; site 2; (*Ge)(*GeH)(*Si)Si(OH); bond to *Ge (a back bond)", "note": "Its own record lists a doubt.", "r²SCAN+rVV10": -0.48, "HSE06-D3(BJ)": -0.52, "rev-vdW-DF2": -0.48, "RPBE": -0.11, "ωB97M-V on a cluster": -0.43}, {"member": "Si₀.₅Ge₀.₅(100), with OH on each dimer's Si and H on its Ge, on alternate sides of the row; site 2; (*Ge)(*GeH)(*Si)Si(OH); bond to *GeH (a dimer bond)", "note": "Its own record lists a doubt.", "r²SCAN+rVV10": -0.45, "HSE06-D3(BJ)": -0.5, "rev-vdW-DF2": -0.46, "RPBE": -0.09}, {"member": "Si₀.₅Ge₀.₅(100), with OH on each dimer's Si and H on its Ge, on alternate sides of the row; site 2; (*Ge)(*GeH)(*Si)Si(OH); bond to *Si (a back bond)", "note": "Its own record lists a doubt.", "r²SCAN+rVV10": -0.46, "HSE06-D3(BJ)": -0.5, "rev-vdW-DF2": -0.46, "RPBE": -0.1, "ωB97M-V on a cluster": -0.46}, {"member": "Si₀.₅Ge₀.₅(100), with OH on each dimer's Si and H on its Ge, on alternate sides of the row; site 4; (*Ge)₂(*GeH)Si(OH); bond to *Ge (a back bond)", "note": "Its own record lists a doubt.", "r²SCAN+rVV10": -0.48, "HSE06-D3(BJ)": -0.53, "rev-vdW-DF2": -0.48, "RPBE": -0.1, "ωB97M-V on a cluster": -0.48}, {"member": "Si₀.₅Ge₀.₅(100), with OH on each dimer's Si and H on its Ge, on alternate sides of the row; site 4; (*Ge)₂(*GeH)Si(OH); bond to *GeH (a dimer bond)", "note": "Its own record lists a doubt.", "r²SCAN+rVV10": -0.46, "HSE06-D3(BJ)": -0.49, "rev-vdW-DF2": -0.45, "RPBE": -0.08}], "agreement": {"margin": 0.03, "all methods but RPBE and ωB97M-V on a cluster": {"on_each_member's_sign": {"agree": 7, "disagree": 0}, "on_each_pair's_order": {"agree": 11, "disagree": 0, "too_close_to_tell": 10}}, "all methods": {"on_each_member's_sign": {"agree": 6, "disagree": 1}, "on_each_pair's_order": {"agree": 11, "disagree": 0, "too_close_to_tell": 10}}, "HSE06-D3(BJ) against r²SCAN+rVV10": {"on_each_member's_sign": {"agree": 7, "disagree": 0}, "on_each_pair's_order": {"agree": 11, "disagree": 0, "too_close_to_tell": 10}, "mean_difference": -0.0343, "mean_absolute_difference_as_percent_of_the_mean_size": 6.6, "mean_absolute_difference_in_changes_between_members_as_percent_of_their_mean_size": 9.4}, "rev-vdW-DF2 against r²SCAN+rVV10": {"on_each_member's_sign": {"agree": 7, "disagree": 0}, "on_each_pair's_order": {"agree": 11, "disagree": 0, "too_close_to_tell": 10}, "mean_difference": 0.0, "mean_absolute_difference_as_percent_of_the_mean_size": 2.8, "mean_absolute_difference_in_changes_between_members_as_percent_of_their_mean_size": 13.8}, "RPBE against r²SCAN+rVV10": {"on_each_member's_sign": {"agree": 6, "disagree": 1}, "on_each_pair's_order": {"agree": 11, "disagree": 0, "too_close_to_tell": 10}, "mean_difference": 0.42, "mean_absolute_difference_as_percent_of_the_mean_size": 81.2, "mean_absolute_difference_in_changes_between_members_as_percent_of_their_mean_size": 55.7}, "ωB97M-V on a cluster against r²SCAN+rVV10": {"on_each_member's_sign": {"agree": 4, "disagree": 0}, "on_each_pair's_order": {"agree": 3, "disagree": 0, "too_close_to_tell": 3}, "mean_difference": 0.03, "mean_absolute_difference_as_percent_of_the_mean_size": 5.0, "mean_absolute_difference_in_changes_between_members_as_percent_of_their_mean_size": 17.0}}}, {"quantity": "the reaction energy, in eV", "methods_and_checks": [{"for": ["4H-SiC(0001), with one OH on each top Si atom; site 1; (*C)₃Si(OH); bond to *C (a back bond)", "Ge(100)-(2×1), with one OH and one H on each dimer, and every OH on the same side of the row; site 2; (*Ge)₂(*GeH)Ge(OH); bond to *Ge (a back bond)", "Si(111), with one OH on each top Si atom; site 1; (*Si)₃Si(OH); bond to *Si (a back bond)", "Si₀.₅Ge₀.₅(100), with OH on each dimer's Si and H on its Ge, on alternate sides of the row; site 2; (*Ge)(*GeH)(*Si)Si(OH); bond to *GeH (a dimer bond)", "Si₀.₅Ge₀.₅(100), with OH on each dimer's Si and H on its Ge, on alternate sides of the row; site 4; (*Ge)₂(*GeH)Si(OH); bond to *GeH (a dimer bond)"], "about": "Plane-wave PAW DFT on slabs in VASP 6.6.1, with no zero-point terms. A learned potential proposed the structures, r²SCAN+rVV10 converged them, and any other method is a single point on those. Where 17 saddles from the same search were set against experiments, mostly for small molecules on silicon and metals, r²SCAN+rVV10's energy from the gas was off by 0.38 eV on average (70% of their mean size), and too low in 16. Against seven measured activation energies of eliminations from silanes, halodisilanes and germanes in the gas, r²SCAN+rVV10 with zero-point terms was off by 0.18 eV on average (8%), and missed our mark on the changes between like reactions (0.28 eV off, or about 100% of their mean size). On those molecules ωB97M-V (7%) and CCSD(T) (5%) met our marks. The highest step of one atom's removal didn't predict the measured activation energies of eight whole etches of Si and SiO₂, and missed our mark. Three of those, all by halogens or their atoms, had a stage for which no path to a stable product was found, and the other five were off by 0.8 eV on average (about 80%). These checks, and any counts of repeated searches, are from calculations in our DFT code, another code. The quickest 26 of 28 steps that were searched afresh in both codes had the same sort of outcome, though in one a search found only a part of the path. Their r²SCAN+rVV10 barriers and other energies differed by a mean 0.018 eV (under 2%), and by at most 0.05 eV but for two reaction energies (0.13 and 0.28 eV), whose searches probably found different products. The other 2 weren't compared. RPBE has no dispersion term, so can put a state that dispersion binds, as it does a large adsorbed molecule, far too high. The methods' agreement is therefore also counted without it."}, {"for": ["Ge(100)-(2×1), with one OH and one H on each dimer, and every OH on the same side of the row; site 2; (*Ge)₂(*GeH)Ge(OH); bond to *GeH (a dimer bond)", "Si₀.₅Ge₀.₅(100), with OH on each dimer's Si and H on its Ge, on alternate sides of the row; site 2; (*Ge)(*GeH)(*Si)Si(OH); bond to *Ge (a back bond)", "Si₀.₅Ge₀.₅(100), with OH on each dimer's Si and H on its Ge, on alternate sides of the row; site 2; (*Ge)(*GeH)(*Si)Si(OH); bond to *Si (a back bond)", "Si₀.₅Ge₀.₅(100), with OH on each dimer's Si and H on its Ge, on alternate sides of the row; site 4; (*Ge)₂(*GeH)Si(OH); bond to *Ge (a back bond)"], "about": "Plane-wave PAW DFT on slabs in VASP 6.6.1, with no zero-point terms. A learned potential proposed the structures, r²SCAN+rVV10 converged them, and any other method is a single point on those. Where 17 saddles from the same search were set against experiments, mostly for small molecules on silicon and metals, r²SCAN+rVV10's energy from the gas was off by 0.38 eV on average (70% of their mean size), and too low in 16. Against seven measured activation energies of eliminations from silanes, halodisilanes and germanes in the gas, r²SCAN+rVV10 with zero-point terms was off by 0.18 eV on average (8%), and missed our mark on the changes between like reactions (0.28 eV off, or about 100% of their mean size). On those molecules ωB97M-V (7%) and CCSD(T) (5%) met our marks. The highest step of one atom's removal didn't predict the measured activation energies of eight whole etches of Si and SiO₂, and missed our mark. Three of those, all by halogens or their atoms, had a stage for which no path to a stable product was found, and the other five were off by 0.8 eV on average (about 80%). These checks, and any counts of repeated searches, are from calculations in our DFT code, another code. The quickest 26 of 28 steps that were searched afresh in both codes had the same sort of outcome, though in one a search found only a part of the path. Their r²SCAN+rVV10 barriers and other energies differed by a mean 0.018 eV (under 2%), and by at most 0.05 eV but for two reaction energies (0.13 and 0.28 eV), whose searches probably found different products. The other 2 weren't compared. RPBE has no dispersion term, so can put a state that dispersion binds, as it does a large adsorbed molecule, far too high. The methods' agreement is therefore also counted without it. A value “on a cluster” is a hybrid's on the slab, corrected to the named method on a cluster that is cut from it, and so isn't independent of that hybrid's."}], "members": [{"member": "4H-SiC(0001), with one OH on each top Si atom; site 1; (*C)₃Si(OH); bond to *C (a back bond)", "note": "Its own record lists a doubt.", "r²SCAN+rVV10": 3.04, "HSE06-D3(BJ)": 2.97, "rev-vdW-DF2": 3.02, "RPBE": 4.13}, {"member": "Ge(100)-(2×1), with one OH and one H on each dimer, and every OH on the same side of the row; site 2; (*Ge)₂(*GeH)Ge(OH); bond to *Ge (a back bond)", "r²SCAN+rVV10": -0.45, "HSE06-D3(BJ)": -0.38, "rev-vdW-DF2": -0.4, "RPBE": 0.2}, {"member": "Ge(100)-(2×1), with one OH and one H on each dimer, and every OH on the same side of the row; site 2; (*Ge)₂(*GeH)Ge(OH); bond to *GeH (a dimer bond)", "note": "Its own record lists a doubt. In its adsorbed complex a proton is shared or has passed to a base.", "r²SCAN+rVV10": -0.87, "HSE06-D3(BJ)": -0.86, "rev-vdW-DF2": -0.81, "RPBE": -0.18, "ωB97M-V on a cluster": -0.87}, {"member": "Si(111), with one OH on each top Si atom; site 1; (*Si)₃Si(OH); bond to *Si (a back bond)", "note": "Its own record lists a doubt.", "r²SCAN+rVV10": -0.42, "HSE06-D3(BJ)": -0.37, "rev-vdW-DF2": -0.39, "RPBE": 0.52}, {"member": "Si₀.₅Ge₀.₅(100), with OH on each dimer's Si and H on its Ge, on alternate sides of the row; site 2; (*Ge)(*GeH)(*Si)Si(OH); bond to *Ge (a back bond)", "note": "Its path reached no stable product."}, {"member": "Si₀.₅Ge₀.₅(100), with OH on each dimer's Si and H on its Ge, on alternate sides of the row; site 2; (*Ge)(*GeH)(*Si)Si(OH); bond to *GeH (a dimer bond)", "note": "Its own record lists a doubt.", "r²SCAN+rVV10": -1.11, "HSE06-D3(BJ)": -1.12, "rev-vdW-DF2": -1.02, "RPBE": -0.33}, {"member": "Si₀.₅Ge₀.₅(100), with OH on each dimer's Si and H on its Ge, on alternate sides of the row; site 2; (*Ge)(*GeH)(*Si)Si(OH); bond to *Si (a back bond)", "note": "Its own record lists a doubt.", "r²SCAN+rVV10": -0.71, "HSE06-D3(BJ)": -0.68, "rev-vdW-DF2": -0.68, "RPBE": -0.1, "ωB97M-V on a cluster": -0.77}, {"member": "Si₀.₅Ge₀.₅(100), with OH on each dimer's Si and H on its Ge, on alternate sides of the row; site 4; (*Ge)₂(*GeH)Si(OH); bond to *Ge (a back bond)", "note": "Its own record lists a doubt. It's to the lowest product found, which is at another bond or site than the path. The path's own is -0.26 eV in r²SCAN+rVV10.", "r²SCAN+rVV10": -0.55, "HSE06-D3(BJ)": -0.52, "rev-vdW-DF2": -0.52, "RPBE": 0.04}, {"member": "Si₀.₅Ge₀.₅(100), with OH on each dimer's Si and H on its Ge, on alternate sides of the row; site 4; (*Ge)₂(*GeH)Si(OH); bond to *GeH (a dimer bond)", "note": "Its own record lists a doubt.", "r²SCAN+rVV10": -1.05, "HSE06-D3(BJ)": -1.06, "rev-vdW-DF2": -0.95, "RPBE": -0.28}], "agreement": {"margin": 0.03, "all methods but RPBE and ωB97M-V on a cluster": {"on_each_member's_sign": {"agree": 8, "disagree": 0}, "on_each_pair's_order": {"agree": 27, "disagree": 0, "too_close_to_tell": 1}}, "all methods": {"on_each_member's_sign": {"agree": 5, "disagree": 3}, "on_each_pair's_order": {"agree": 27, "disagree": 0, "too_close_to_tell": 1}}, "HSE06-D3(BJ) against r²SCAN+rVV10": {"on_each_member's_sign": {"agree": 8, "disagree": 0}, "on_each_pair's_order": {"agree": 27, "disagree": 0, "too_close_to_tell": 1}, "mean_difference": 0.0125, "mean_absolute_difference_as_percent_of_the_mean_size": 3.4, "mean_absolute_difference_in_changes_between_members_as_percent_of_their_mean_size": 4.2}, "rev-vdW-DF2 against r²SCAN+rVV10": {"on_each_member's_sign": {"agree": 8, "disagree": 0}, "on_each_pair's_order": {"agree": 27, "disagree": 0, "too_close_to_tell": 1}, "mean_difference": 0.0462, "mean_absolute_difference_as_percent_of_the_mean_size": 5.0, "mean_absolute_difference_in_changes_between_members_as_percent_of_their_mean_size": 3.7}, "RPBE against r²SCAN+rVV10": {"on_each_member's_sign": {"agree": 5, "disagree": 3}, "on_each_pair's_order": {"agree": 27, "disagree": 0, "too_close_to_tell": 1}, "mean_difference": 0.765, "mean_absolute_difference_as_percent_of_the_mean_size": 74.6, "mean_absolute_difference_in_changes_between_members_as_percent_of_their_mean_size": 16.7}, "ωB97M-V on a cluster against r²SCAN+rVV10": {"on_each_member's_sign": {"agree": 2, "disagree": 0}, "on_each_pair's_order": {"agree": 1, "disagree": 0}, "mean_difference": -0.03, "mean_absolute_difference_as_percent_of_the_mean_size": 3.8, "mean_absolute_difference_in_changes_between_members_as_percent_of_their_mean_size": 37.5}}}]}